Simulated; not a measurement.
{"formula": "Rb2CoSe2", "space_group": "Ibam", "property": "lattice thermal conductivity", "of": {"temperature_K": 300}, "method": {"name": "the phonons' Boltzmann equation with three-phonon, four-phonon and isotope scattering but none by spins, and wave-like tunnelling between branches, on forces from r²SCAN+rVV10", "program": "The DFT code, phono3py 4.13 and FourPhonon 1.3, with our own scripts for the force constants", "known_error": "In our test of r²SCAN near 300 K on 44 crystals that are bonded in three dimensions, it lay typically 13% above single crystals' measured values and 50% above polycrystals', and one in ten was off by a factor of 2. None of those was a metal or a magnet, or held hydrogen."}, "notes": ["The crystal is taken as perfectly ordered, and any mixing of its elements on one kind of site, as in a solid solution, would usually lower the conductivity, and greatly if their masses differ widely.", "The conductivity is a mean over directions, for the perfect lattice as it is at 0 K, whether or not that survives to this temperature.", "The force constants were fitted to the forces in 128 randomly displaced supercells, with Born charges found by perturbation theory with PBEsol+U, on the crystal as relaxed in that, with a U of 3.32 eV on Co.", "The forces are those of the antiferromagnetic state that was calculated, at 0 K. Heat that the spins carry is left out, and so is their scattering of phonons. That scattering would lower the lattice's part, above all where the spins are disordered. In our test at 300 K, MnF₂, MnO and MnTe, and NiO and Fe₂O₃ with a U, came out at 0.7 to 1.4 times their measured conductivities, but Cr₂O₃ at 3.4 times.", "The strongest bonds set the cubic forces' share, which says little of a loosely held atom.", "The carriers' medians are weighted by the heat that each mode carries, and that of the free path needn't be the product of the other two. These medians follow whichever modes still carry the heat, so more scattering can raise them.", "The carriers' speed along a direction is only its part that way, and the figures that name no direction are of the mean.", "Branches are counted from the lowest at each wavevector.", "The phonons' mesh has 990 wavevectors, and a listed mode's share of the heat is that of all its equivalent wavevectors together. The modes nearest Γ also stand for the longer waves that the mesh misses, so their shares, and those of the lowest frequencies, depend on the mesh.", "Tunnelling between branches is in the conductivity, and is left out of the shares of the heat and of the medians.", "The heat capacity and the diffusivity too are the vibrations' alone.", "Wavevectors q are in the reciprocal axes of the conventional cell. After ≡ comes the shortest equivalent one.", "The remaining notes are on the crystal's structure and ground state.", "Without a U, the gap in r²SCAN+rVV10 of a compound with moments on an open d shell can be several times too narrow.", "r²SCAN+rVV10 can choose the wrong magnetic order, or give one to a crystal that really has none."], "structure": {"cell": {"a": 7.102, "b": 13.575, "c": 6.419}, "sites": [["Rb", "8j", 0.166, 0.3538, 0], ["Co", "4a", 0, 0, 0.25], ["Se", "8j", 0.1782, 0.099, 0]], "relaxed_in": "r²SCAN+rVV10", "starting_structure": "a calculated one from the Materials Project"}, "values": {"conductivity_W_per_m_K": 1.2, "conductivity_by_axis_W_per_m_K": {"a": 0.94, "b": 0.79, "c": 1.7}, "isotopically_pure_conductivity_W_per_m_K": 1.2, "conductivity_in_100_nm_grains_W_per_m_K": 0.95, "conductivity_by_axis_within_one_100_nm_grain_W_per_m_K": {"a": 0.74, "b": 0.67, "c": 1.4}, "frequency_below_which_heat_is_carried_in_100_nm_grains_cm-1": {"50%": 36, "90%": 86}, "percent_of_heat_by_the_lowest_three_branches_in_100_nm_grains": 68, "lattice_thermal_diffusivity_mm2_per_s": 0.89, "isochoric_heat_capacity_MJ_per_m3_K": 1.3, "heat_carriers": {"median_free_path_nm": 13, "median_speed_km_per_s": 1.5, "median_lifetime_ps": 6.3, "percent_of_heat_capacity_that_carries_half_the_heat": 1.8}, "heat_carriers_along_the_best_direction": {"median_speed_km_per_s": 1.3, "median_lifetime_ps": 5.9, "percent_of_heat_capacity_that_carries_half_the_heat": 1.2}, "heat_carriers_along_the_worst_direction": {"median_speed_km_per_s": 1.1, "median_lifetime_ps": 5.0, "percent_of_heat_capacity_that_carries_half_the_heat": 1.0}, "frequency_below_which_heat_is_carried_cm-1": {"50%": 33, "90%": 81}, "percent_of_heat_by_frequency_cm-1": {"0 to 10": 10, "10 to 20": 18, "20 to 30": 19, "30 to 40": 18, "40 to 50": 9, "50 to 60": 6, "60 to 70": 5, "70 to 80": 5, "80 to 90": 4, "90 to 100": 2, "over 100": 4}, "percent_of_heat_by_branch": {"1": 24, "2": 26, "3": 24, "4": 4, "5": 1, "6": 1, "7 to 30": 20}, "modes_that_carry_the_most_heat": [{"branch": 3, "at": "q = (1/9, 1/5, 1/11)", "equivalent_wavevectors": 8, "frequency_cm-1": 24, "speed_km_per_s": 2.8, "lifetime_ps": 16, "percent_of_heat": 1.9}, {"branch": 3, "at": "q = (0, 0, 1/11)", "equivalent_wavevectors": 2, "frequency_cm-1": 17, "speed_km_per_s": 3.6, "lifetime_ps": 31, "percent_of_heat": 1.8}, {"branch": 3, "at": "q = (1/9, 0, 1/11)", "equivalent_wavevectors": 4, "frequency_cm-1": 22, "speed_km_per_s": 3.1, "lifetime_ps": 20, "percent_of_heat": 1.7}, {"branch": 3, "at": "q = (0, 1/5, 1/11)", "equivalent_wavevectors": 4, "frequency_cm-1": 19, "speed_km_per_s": 2.8, "lifetime_ps": 23, "percent_of_heat": 1.5}, {"branch": 2, "at": "q = (0, 0, 1/11)", "equivalent_wavevectors": 2, "frequency_cm-1": 8, "speed_km_per_s": 1.7, "lifetime_ps": 98, "percent_of_heat": 1.2}, {"branch": 1, "at": "q = (1/9, 0, 1/11)", "equivalent_wavevectors": 4, "frequency_cm-1": 8, "speed_km_per_s": 1.4, "lifetime_ps": 79, "percent_of_heat": 1.2}, {"branch": 1, "at": "q = (1/9, 1/5, 0)", "equivalent_wavevectors": 4, "frequency_cm-1": 9, "speed_km_per_s": 1.5, "lifetime_ps": 63, "percent_of_heat": 1.2}, {"branch": 2, "at": "q = (1/9, 0, 0)", "equivalent_wavevectors": 2, "frequency_cm-1": 8, "speed_km_per_s": 1.6, "lifetime_ps": 88, "percent_of_heat": 1.2}], "heat_capacity_weighted_anharmonic_linewidth_percent_of_frequency": 2.8, "cubic_forces_at_classical_thermal_displacements_percent_of_harmonic": 27, "four_phonon_percent_of_heat_carrying_phonons_scattering": 11, "tunnelling_percent_of_conductivity": 10}, "ground_state": {"method": "r²SCAN+rVV10", "program": "dft", "energy_above_hull_meV_per_atom": 0, "magnetic_order": "antiferromagnetic"}, "notes_on_the_results": {"notes": ["The conductivity would be 12% higher without four-phonon scattering, and 1% lower in the relaxation-time approximation.", "Our own correction for the longest sound waves, which phono3py's mesh samples poorly, gives 8% of the conductivity.", "The grains' walls are taken to scatter every phonon. The conductivity in grains includes 0.12 W/(m K) of tunnelling, which was calculated again with the walls' scattering added to the modes' widths. The values by axis within one grain include tunnelling.", "Tunnelling isn't calculated again for the mean values without four-phonon scattering and with one isotope of each element, but is held at 0.12 W/(m K).", "By the fitted force constants, the lowest optical mode at Γ is 59 cm⁻¹, with 63% of its kinetic energy on Se and 37% on Rb; and the lowest mode of the waves that double the cell, at the zone-boundary point q = (0, 0, 1) ≡ (0, 1, 0), is 14 cm⁻¹, moving the atoms mostly along c, with 43% of its kinetic energy on Se, 40% on Rb and 16% on Co. Under 40 cm⁻¹ the fit can be off by tens of cm⁻¹, and can hide a weak instability. A mode can be low because its atoms are heavy, so these shares needn't show which atom is held most loosely.", "A separate calculation of its harmonic spectrum, by frozen waves, found no imaginary mode at its own wavevectors."]}, "run_times": {"this_property": ["Drawing of randomly displaced supercells: 1 s on 4 vCPUs (AMD EPYC).", "r²SCAN+rVV10 single point, 132 runs (spin-polarised): from 12 s (30 atoms, 6 k-points) to 91 s (50 atoms, 12 k-points) on 16 vCPUs (AMD EPYC), summing to 73 min.", "PBEsol+U single point, 5 runs (10 atoms, spin-polarised): from 8 s (16 k-points, light settings) to 32 s (128 k-points) on 4 vCPUs (AMD EPYC), summing to 80 s.", "PBEsol+U search for the lowest filling of the orbitals, 2 runs (10 atoms, 12 k-points, spin-polarised, light settings): 10 to 28 s each on 4 vCPUs (AMD EPYC).", "PBEsol+U relaxation (10 atoms, 32 k-points, spin-polarised, 4 steps): 23 s on 4 vCPUs (AMD EPYC).", "PBEsol+U single point with band energies, 2 runs (10 atoms, 128 k-points, spin-polarised): 22 s (bands at 60 k-points) and 27 s (bands at 52 k-points) on 16 vCPUs (AMD EPYC).", "PBEsol+U single point with band energies (10 atoms, 128 k-points, bands at 15 k-points, spin-polarised): 33 s on 4 vCPUs (AMD EPYC).", "PBEsol+U DFPT permittivity and Born charges with their ground state (10 atoms, 48 k-points, further k-points of its own for the field's response, spin-polarised): 58 s on 16 vCPUs (AMD EPYC).", "phono3py and FourPhonon, phonon Boltzmann transport with three-phonon scattering and randomly sampled four-phonon processes, after a fit of force constants to given forces (10 atoms, 990 three-phonon q-points): 3.2 min on 16 vCPUs (Intel Xeon).", "Together these used 21 vCPU-hours."]}}